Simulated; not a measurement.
{"guest": "Ru", "face": "NiSi(010)", "about": "Ru in place of Ni, from the face inwards. That bears on whether it gathers at the face of a growing film of NiSi, or is buried in it. The face was cut from the crystal with a = 5.16, b = 3.36, c = 5.60 Å, with Ni and Si outermost.", "method": "Plane-wave PAW DFT in VASP 6.6.1, with its usual datasets at 450 eV. rev-vdW-DF2 made the structures, from the proposals of the learned potential PET-MAD. RPBE, BEEF-vdW and r²SCAN+rVV10 are single points on those, with all lengths scaled to each one's own lattice. The face is an ideal one, in a small cell with no other defect, and energies are electronic unless they say otherwise. The slab is Ni28Si28, 10.0 Å thick with its lowest 16 atoms held, in a cell of 0.58 nm² by 23.6 Å. Its k-mesh is 3×3 for structures and 5×5 for energies, which are extrapolated from a Gaussian smearing of 0.2 eV, and have a dipole correction. The slab's runs have no spin, and each state was tested for a magnet from one start in rev-vdW-DF2. Against rev-vdW-DF2's, lengths are +1.0% in RPBE, +0.5% in BEEF-vdW, -0.8% in r²SCAN+rVV10. The guest is counted from solid Ru, and the atom that it replaces from ferromagnetic solid Ni, which needn't be in equilibrium with this compound.", "search": "One Ni atom was replaced in each of 4 of its planes. At each site, PET-MAD relaxed 32 starts up to 1.5 Å off the site, and DFT the lowest one or two that stayed within 2.4 Å of it and left the other atoms on theirs. Any structure in which whole planes of the film had slid was set aside, even if lower, since these values are for the unfaulted film. The guest may be lower between the atoms, on top of the face, or where a neighbour has filled the site, none of which is sought here, and nor is any barrier.", "known_errors": ["Our check against measurements, mostly quoted ones, had only lone atoms in pure metals, with no halogen and only two on a lattice site. It added the interstitials' zero-point energies. For the deepest H's energy against the enthalpy of solution in the bulk, in 14 cases (H), rev-vdW-DF2 was off by a mean 0.11 eV (24% of their mean size), and by 21% in the changes between them, which met our mark. The first figure is 42% in RPBE, 52% in BEEF-vdW and 23% in r²SCAN+rVV10. For the face's state against the deepest, beside the enthalpy of segregation, in 15 cases (C, S, Si and H), rev-vdW-DF2 was off by a mean 0.29 eV (23% of their mean size), and by 56% in the changes between them, which missed our mark. The first figure is 25% in RPBE, 25% in BEEF-vdW and 30% in r²SCAN+rVV10. Those on a lattice site were off by 0.70 eV (50%) and 0.75 eV (79%), against measurements that we had marked beforehand as weak.", "In random samples, the differences between a case's states and tops moved by a mean 0.01 eV (1% of their mean size) and at most 0.10 eV, in 174 cases, with two more k-points each way in rev-vdW-DF2. Lone atoms' formation energies then moved by a mean 0.01 eV (1% of their mean size) and at most 0.14 eV, in 171 cases. The Bader charges' grid wasn't tested.", "Our DFT code, a second code with its own datasets, differed on the energies between states and tops by a mean 0.02 eV (1% of their mean size) and at most 0.14 eV, in 122 cases, and in r²SCAN+rVV10 by a mean 0.02 eV (1% of their mean size) and at most 0.15 eV, in 122 cases. It didn't repeat the formation energies.", "On lattice sites, a larger slab moved those differences in rev-vdW-DF2 by a mean 0.11 eV (13% of their mean size) and at most 0.53 eV, in 18 cases, and the formation energies by a mean 0.09 eV (5% of their mean size) and at most 0.59 eV, in 20 cases.", "Between the atoms, a larger slab moved those differences in rev-vdW-DF2 by a mean 0.08 eV (4% of their mean size) and at most 0.37 eV, in 9 cases, and the formation energies by a mean 0.05 eV (4% of their mean size) and at most 0.20 eV, in 9 cases.", "With three times the starts, on the same potential, 1 of 119 states and 1 of 15 tops were new or over 0.05 eV lower."], "sites": [{"site_under_the_outermost_atoms_Å": 0.1, "the_guest_lies": "in the site", "formation_energy_eV": {"rev-vdW-DF2": 0.4, "RPBE": 0.27, "BEEF-vdW": 0.26, "r²SCAN+rVV10": 0.26, "range": "0.14 eV, 47% of their mean size", "signs": "agree"}, "energy_over_that_at_5.0_Å_eV": {"rev-vdW-DF2": 0.28, "RPBE": 0.26, "BEEF-vdW": 0.23, "r²SCAN+rVV10": 0.2, "range": "0.08 eV, 33% of their mean size", "signs": "agree"}, "in_rev-vdW-DF2": {"move_off_the_site_Å": 0.24, "height_over_the_clean_face's_outermost_atoms_Å": 0.11, "nearest_neighbours_Å": {"Si": [2.33, 2.35, 2.36, 2.36], "Ni": [2.71, 2.72, 2.82]}, "bader_charge_e": -0.8, "largest_move_of_a_film_atom_Å": 0.15, "it_and_its_neighbours_Å": "Ru 0.00 0.00 0.11; Si 0.26 2.31 0.01; Si -1.36 -0.79 -1.64; Si 1.66 -0.12 -1.57; Si 1.12 -2.08 0.04; Ni -1.15 -2.45 -0.09; Ni -1.34 1.49 -1.73; Ni 2.43 1.43 -0.08"}}, {"site_under_the_outermost_atoms_Å": 1.6, "the_guest_lies": "in the site", "formation_energy_eV": {"rev-vdW-DF2": 0.11, "RPBE": -0.02, "BEEF-vdW": 0.0, "r²SCAN+rVV10": 0.03, "range": "0.13 eV, of values near zero", "signs": "too near zero to tell"}, "energy_over_that_at_5.0_Å_eV": {"rev-vdW-DF2": -0.02, "RPBE": -0.03, "BEEF-vdW": -0.03, "r²SCAN+rVV10": -0.02, "range": "0.01 eV, of values near zero", "signs": "too near zero to tell"}, "in_rev-vdW-DF2": {"move_off_the_site_Å": 0.14, "height_over_the_clean_face's_outermost_atoms_Å": -1.51, "nearest_neighbours_Å": {"Si": [2.32, 2.32, 2.39, 2.41, 2.44, 2.46], "Ni": [2.69, 2.69, 2.7, 2.83]}, "bader_charge_e": -1.05, "largest_move_of_a_film_atom_Å": 0.15, "it_and_its_neighbours_Å": "Ru 0.00 0.00 -1.51; Si -2.32 -0.16 -1.59; Si 0.42 -1.66 0.06; Si 0.27 -1.57 -3.30; Si 0.62 1.73 0.05; Si 2.27 -0.89 -1.61; Si 0.64 1.58 -3.28; Ni 2.25 1.47 -1.61; Ni -1.29 -2.36 -1.61; Ni -1.71 1.45 0.00; Ni -1.64 1.39 -3.34"}}, {"site_under_the_outermost_atoms_Å": 3.3, "the_guest_lies": "in the site", "formation_energy_eV": {"rev-vdW-DF2": 0.11, "RPBE": -0.01, "BEEF-vdW": 0.01, "r²SCAN+rVV10": 0.04, "range": "0.12 eV, of values near zero", "signs": "too near zero to tell"}, "energy_over_that_at_5.0_Å_eV": {"rev-vdW-DF2": -0.02, "RPBE": -0.02, "BEEF-vdW": -0.02, "r²SCAN+rVV10": -0.02, "range": "0.00 eV, of values near zero", "signs": "too near zero to tell"}, "in_rev-vdW-DF2": {"move_off_the_site_Å": 0.05, "height_over_the_clean_face's_outermost_atoms_Å": -3.29, "nearest_neighbours_Å": {"Si": [2.32, 2.36, 2.37, 2.41, 2.42, 2.42], "Ni": [2.72, 2.72, 2.75, 2.77]}, "bader_charge_e": -1.02, "largest_move_of_a_film_atom_Å": 0.1, "it_and_its_neighbours_Å": "Ru 0.00 0.00 -3.29; Si 2.31 0.22 -3.28; Si -0.32 1.61 -4.98; Si -0.30 1.63 -1.59; Si -0.67 -1.60 -4.98; Si -2.25 0.88 -3.28; Si -0.67 -1.60 -1.60; Ni 1.27 2.40 -3.32; Ni -2.30 -1.46 -3.31; Ni 1.63 -1.38 -5.02; Ni 1.64 -1.41 -1.56"}}, {"site_under_the_outermost_atoms_Å": 5.0, "the_guest_lies": "in the site", "formation_energy_eV": {"rev-vdW-DF2": 0.13, "RPBE": 0.0, "BEEF-vdW": 0.03, "r²SCAN+rVV10": 0.06, "range": "0.13 eV, of values near zero", "signs": "too near zero to tell"}, "in_rev-vdW-DF2": {"move_off_the_site_Å": 0.03, "height_over_the_clean_face's_outermost_atoms_Å": -4.96, "nearest_neighbours_Å": {"Si": [2.33, 2.36, 2.36, 2.39, 2.43, 2.43], "Ni": [2.71, 2.71, 2.75, 2.75]}, "bader_charge_e": -1.05, "largest_move_of_a_film_atom_Å": 0.09, "it_and_its_neighbours_Å": "Ru 0.00 0.00 -4.96; Si -2.31 -0.22 -4.96; Si 0.29 -1.60 -3.25; Si 0.29 -1.60 -6.67; Si 2.23 -0.87 -4.96; Si 0.65 1.61 -3.26; Si 0.65 1.60 -6.66; Ni -1.28 -2.38 -4.96; Ni 2.27 1.48 -4.96; Ni -1.65 1.39 -6.66; Ni -1.65 1.40 -3.25"}}], "run_times": ["rev-vdW-DF2 single points on a crystal at several volumes in VASP, 3 runs (1 to 8 atoms): 356 to 1,259 s each on 16 vCPUs (AMD EPYC).", "RPBE single points on a crystal at several volumes in VASP, 3 runs (1 to 8 atoms): 41 to 200 s each on 16 vCPUs (AMD EPYC).", "BEEF-vdW single points on a crystal at several volumes in VASP, 3 runs (1 to 8 atoms): 380 to 592 s each on 16 vCPUs (AMD EPYC).", "r²SCAN+rVV10 single points on a crystal at several volumes in VASP, 3 runs (1 to 8 atoms): 106 to 719 s each on 16 vCPUs (AMD EPYC).", "a search with the learned potential PET-MAD, 5 runs (56 atoms): 41 to 50 s each on 16 vCPUs (AMD EPYC, Intel Xeon).", "rev-vdW-DF2 relaxation of a slab in VASP, with the learned potential PET-MAD choosing the steps, 6 runs (56 atoms): 355 to 562 s each on 16 vCPUs (AMD EPYC, Intel Xeon).", "rev-vdW-DF2 single point on a slab in VASP, with Bader's charges by critic2, 5 runs (56 atoms): 396 to 695 s each on 16 vCPUs (AMD EPYC).", "RPBE, BEEF-vdW and r²SCAN+rVV10 single points on a slab in VASP, 5 runs (56 atoms): 1,999 to 2,905 s each on 16 vCPUs (AMD EPYC, Intel Xeon).", "rev-vdW-DF2 test for spin in VASP, 5 runs (56 atoms): 1,442 to 6,680 s each on 16 vCPUs (AMD EPYC)."]}